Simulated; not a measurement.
{"formula": "SrSiO3", "space_group": "P2_1/c", "property": "Raman spectrum", "method": {"name": "harmonic modes at Γ, from force constants, Born charges and Raman tensors by perturbation theory in r²SCAN, with Placzek's formula for a powder's areas at 532 nm and 300 K, off resonance", "program": "The DFT code, with our own scripts for the modes, their symmetries and their areas", "known_error": "In our tests on 40 insulators, half of 110 measured Raman lines were met within 1.4%, and nine in ten within 7%; the line of largest area was the one that is measured strongest in 8 of 10 crystals (whose spectra we took from memory), and no efficiency was set against a measured one."}, "notes": ["Strongest means of largest area. Widths aren't calculated, and a narrow line may stand taller.", "Only a few kinds of bond are examined in naming a mode's motion, so it may also stretch others.", "The remaining notes are on the crystal's structure and ground state.", "The measured crystal that matches it was made under high pressure, and may be only metastable at normal pressure.", "A real form can lie above another if it is made at high pressure or temperature. DFT can also misrank two forms, as r²SCAN puts rutile above anatase, and hcp Co above bcc.", "The gap in r²SCAN is typically 20 to 30% too narrow, by our tests."], "caution": "Some of these results are doubtful; see the notes after them.", "values": {"lines_allowed_by_symmetry": 60, "strongest_line_cm-1": 609, "strongest_line_percent_of_area": 16, "strongest_line_efficiency_1e-9_per_cm_per_sr": 19, "total_efficiency_1e-9_per_cm_per_sr": 120, "lines": [{"frequency_cm-1": 64, "symmetry": "Bg", "area_percent_of_strongest": 5, "kinetic_energy_and_motion": "Sr 64%, O 26%"}, {"frequency_cm-1": 73, "symmetry": "Ag", "area_percent_of_strongest": 19, "kinetic_energy_and_motion": "Sr 56%, O 37%"}, {"frequency_cm-1": 82, "symmetry": "Bg", "area_percent_of_strongest": 2, "kinetic_energy_and_motion": "Sr 83%"}, {"frequency_cm-1": 87, "symmetry": "Ag", "area_percent_of_strongest": 6, "kinetic_energy_and_motion": "Sr 87%"}, {"frequency_cm-1": 101, "symmetry": "Ag", "area_percent_of_strongest": 10, "kinetic_energy_and_motion": "Sr 57%, O 35%"}, {"frequency_cm-1": 101, "symmetry": "Bg", "area_percent_of_strongest": "<1", "kinetic_energy_and_motion": "Sr 84%"}, {"frequency_cm-1": 102, "symmetry": "Ag", "area_percent_of_strongest": 10, "kinetic_energy_and_motion": "Sr 68%, O 29%"}, {"frequency_cm-1": 114, "symmetry": "Bg", "area_percent_of_strongest": "<1", "kinetic_energy_and_motion": "Sr 57%, O 34%"}, {"frequency_cm-1": 123, "symmetry": "Ag", "area_percent_of_strongest": 4, "kinetic_energy_and_motion": "Sr 81%, O 15%"}, {"frequency_cm-1": 132, "symmetry": "Bg", "area_percent_of_strongest": 1, "kinetic_energy_and_motion": "O 55%, Sr 42%"}, {"frequency_cm-1": 139, "symmetry": "Ag", "area_percent_of_strongest": 6, "kinetic_energy_and_motion": "O 51%, Sr 40%"}, {"frequency_cm-1": 145, "symmetry": "Ag", "area_percent_of_strongest": 3, "kinetic_energy_and_motion": "O 54%, Sr 36%"}, {"frequency_cm-1": 148, "symmetry": "Bg", "area_percent_of_strongest": 3, "kinetic_energy_and_motion": "Sr 63%, O 30%"}, {"frequency_cm-1": 165, "symmetry": "Ag", "area_percent_of_strongest": 2, "kinetic_energy_and_motion": "Sr 75%, O 16%"}, {"frequency_cm-1": 172, "symmetry": "Bg", "area_percent_of_strongest": 2, "kinetic_energy_and_motion": "Sr 55%, O 39%"}, {"frequency_cm-1": 183, "symmetry": "Bg", "area_percent_of_strongest": "<1", "kinetic_energy_and_motion": "O 42%, Sr 41%, Si 18%"}, {"frequency_cm-1": 192, "symmetry": "Ag", "area_percent_of_strongest": 6, "kinetic_energy_and_motion": "O 50%, Sr 34%, Si 16%"}, {"frequency_cm-1": 192, "symmetry": "Bg", "area_percent_of_strongest": 3, "kinetic_energy_and_motion": "Sr 47%, O 43%"}, {"frequency_cm-1": 200, "symmetry": "Bg", "area_percent_of_strongest": "<1", "kinetic_energy_and_motion": "O 65%, Si 18%, Sr 16%; turns Si₄O₁₂ groups"}, {"frequency_cm-1": 202, "symmetry": "Ag", "area_percent_of_strongest": 9, "kinetic_energy_and_motion": "O 75%"}, {"frequency_cm-1": 206, "symmetry": "Ag", "area_percent_of_strongest": 8, "kinetic_energy_and_motion": "O 76%; bends Si₄O₁₂ groups"}, {"frequency_cm-1": 215, "symmetry": "Bg", "area_percent_of_strongest": 11, "kinetic_energy_and_motion": "O 81%; bends Si₄O₁₂ groups"}, {"frequency_cm-1": 227, "symmetry": "Ag", "area_percent_of_strongest": 4, "kinetic_energy_and_motion": "O 72%, Si 21%; bends Si₄O₁₂ groups"}, {"frequency_cm-1": 235, "symmetry": "Bg", "area_percent_of_strongest": 6, "kinetic_energy_and_motion": "O 57%, Si 32%; bends Si₄O₁₂ groups"}, {"frequency_cm-1": 260, "symmetry": "Ag", "area_percent_of_strongest": 32, "kinetic_energy_and_motion": "O 60%, Sr 22%, Si 18%; bends Si₄O₁₂ groups"}, {"frequency_cm-1": 264, "symmetry": "Bg", "area_percent_of_strongest": 5, "kinetic_energy_and_motion": "O 76%"}, {"frequency_cm-1": 295, "symmetry": "Ag", "area_percent_of_strongest": 11, "kinetic_energy_and_motion": "O 87%; bends Si₄O₁₂ groups"}, {"frequency_cm-1": 312, "symmetry": "Ag", "area_percent_of_strongest": 19, "kinetic_energy_and_motion": "O 80%; bends Si₄O₁₂ groups"}, {"frequency_cm-1": 315, "symmetry": "Bg", "area_percent_of_strongest": 8, "kinetic_energy_and_motion": "O 87%; bends Si₄O₁₂ groups"}, {"frequency_cm-1": 332, "symmetry": "Bg", "area_percent_of_strongest": 22, "kinetic_energy_and_motion": "O 87%; bends Si₄O₁₂ groups"}, {"frequency_cm-1": 351, "symmetry": "Ag", "area_percent_of_strongest": 4, "kinetic_energy_and_motion": "O 82%, Si 18%; bends Si₄O₁₂ groups"}, {"frequency_cm-1": 358, "symmetry": "Ag", "area_percent_of_strongest": 40, "kinetic_energy_and_motion": "O 80%, Si 18%; bends Si₄O₁₂ groups"}, {"frequency_cm-1": 359, "symmetry": "Bg", "area_percent_of_strongest": 15, "kinetic_energy_and_motion": "O 78%, Si 20%; bends Si₄O₁₂ groups"}, {"frequency_cm-1": 377, "symmetry": "Bg", "area_percent_of_strongest": 2, "kinetic_energy_and_motion": "O 74%, Si 25%; bends Si₄O₁₂ groups"}, {"frequency_cm-1": 394, "symmetry": "Bg", "area_percent_of_strongest": 10, "kinetic_energy_and_motion": "O 92%; bends Si₄O₁₂ groups"}, {"frequency_cm-1": 394, "symmetry": "Ag", "area_percent_of_strongest": 11, "kinetic_energy_and_motion": "O 88%; bends Si₄O₁₂ groups"}, {"frequency_cm-1": 433, "symmetry": "Bg", "area_percent_of_strongest": 1, "kinetic_energy_and_motion": "O 61%, Si 39%; bends Si₄O₁₂ groups"}, {"frequency_cm-1": 441, "symmetry": "Ag", "area_percent_of_strongest": "<1", "kinetic_energy_and_motion": "O 64%, Si 35%; bends Si₄O₁₂ groups"}, {"frequency_cm-1": 453, "symmetry": "Ag", "area_percent_of_strongest": 11, "kinetic_energy_and_motion": "O 71%, Si 28%; bends Si₄O₁₂ groups"}, {"frequency_cm-1": 462, "symmetry": "Bg", "area_percent_of_strongest": 1, "kinetic_energy_and_motion": "O 73%, Si 26%; bends Si₄O₁₂ groups"}, {"frequency_cm-1": 506, "symmetry": "Ag", "area_percent_of_strongest": 3, "kinetic_energy_and_motion": "O 73%, Si 26%; bends Si₄O₁₂ groups"}, {"frequency_cm-1": 509, "symmetry": "Bg", "area_percent_of_strongest": 3, "kinetic_energy_and_motion": "O 75%, Si 24%; bends Si₄O₁₂ groups"}, {"frequency_cm-1": 558, "symmetry": "Bg", "area_percent_of_strongest": 1, "kinetic_energy_and_motion": "O 85%; bends Si₄O₁₂ groups"}, {"frequency_cm-1": 559, "symmetry": "Ag", "area_percent_of_strongest": 2, "kinetic_energy_and_motion": "O 82%, Si 17%; bends Si₄O₁₂ groups"}, {"frequency_cm-1": 609, "symmetry": "Ag", "area_percent_of_strongest": 100, "kinetic_energy_and_motion": "O 63%, Si 37%; stretches Si–O symmetrically"}, {"frequency_cm-1": 616, "symmetry": "Bg", "area_percent_of_strongest": 2, "kinetic_energy_and_motion": "O 65%, Si 34%; stretches Si–O symmetrically"}, {"frequency_cm-1": 735, "symmetry": "Ag", "area_percent_of_strongest": 8, "kinetic_energy_and_motion": "Si 71%, O 29%; stretches Si–O"}, {"frequency_cm-1": 751, "symmetry": "Bg", "area_percent_of_strongest": 1, "kinetic_energy_and_motion": "Si 70%, O 30%; stretches Si–O"}, {"frequency_cm-1": 874, "symmetry": "Bg", "area_percent_of_strongest": "<1", "kinetic_energy_and_motion": "O 79%, Si 21%; stretches Si–O antisymmetrically"}, {"frequency_cm-1": 877, "symmetry": "Ag", "area_percent_of_strongest": 4, "kinetic_energy_and_motion": "O 79%, Si 21%; stretches Si–O antisymmetrically"}, {"frequency_cm-1": 908, "symmetry": "Ag", "area_percent_of_strongest": 13, "kinetic_energy_and_motion": "O 87%; stretches Si–O"}, {"frequency_cm-1": 913, "symmetry": "Bg", "area_percent_of_strongest": "<1", "kinetic_energy_and_motion": "O 88%; stretches Si–O"}, {"frequency_cm-1": 981, "symmetry": "Ag", "area_percent_of_strongest": 87, "kinetic_energy_and_motion": "O 74%, Si 26%; stretches Si–O"}, {"frequency_cm-1": 981, "symmetry": "Bg", "area_percent_of_strongest": 2, "kinetic_energy_and_motion": "O 79%, Si 21%; stretches Si–O"}, {"frequency_cm-1": 992, "symmetry": "Ag", "area_percent_of_strongest": 57, "kinetic_energy_and_motion": "O 68%, Si 32%; stretches Si–O"}, {"frequency_cm-1": 996, "symmetry": "Bg", "area_percent_of_strongest": 2, "kinetic_energy_and_motion": "O 66%, Si 34%; stretches Si–O"}, {"frequency_cm-1": 1011, "symmetry": "Ag", "area_percent_of_strongest": 3, "kinetic_energy_and_motion": "O 57%, Si 43%; stretches Si–O antisymmetrically"}, {"frequency_cm-1": 1014, "symmetry": "Bg", "area_percent_of_strongest": 9, "kinetic_energy_and_motion": "O 53%, Si 47%; stretches Si–O antisymmetrically"}, {"frequency_cm-1": 1039, "symmetry": "Ag", "area_percent_of_strongest": 7, "kinetic_energy_and_motion": "O 54%, Si 46%; stretches Si–O antisymmetrically"}, {"frequency_cm-1": 1069, "symmetry": "Bg", "area_percent_of_strongest": "<1", "kinetic_energy_and_motion": "O 56%, Si 44%; stretches Si–O antisymmetrically"}], "optical_modes_by_where_symmetry_allows_them": {"Raman": "30Ag + 30Bg", "infrared": "29Au + 28Bu"}, "mean_electronic_permittivity": 2.83}, "structure": {"cell": {"a": 7.476, "b": 6.079, "c": 13.487, "beta": 117}, "sites": [["Sr", "4e", 0.2151, 0.0994, 0.1256], ["Sr", "4e", 0.2565, 0.5907, 0.3404], ["Si", "4e", 0.1586, 0.0881, 0.4081], ["Si", "4e", 0.4505, 0.6498, 0.1183], ["O", "4e", 0.0122, 0.6163, 0.8529], ["O", "4e", 0.0564, 0.176, 0.8997], ["O", "4e", 0.3072, 0.0898, 0.3441], ["O", "4e", 0.318, 0.0596, 0.5422], ["O", "4e", 0.3979, 0.629, 0.5471], ["O", "4e", 0.4333, 0.6737, 0.2312]], "relaxed_in": "r²SCAN", "starting_structure": "a measured one from the Crystallography Open Database"}, "ground_state": {"method": "r²SCAN", "program": "dft", "energy_above_hull_meV_per_atom": 26, "magnetic_order": "none"}, "notes_on_the_results": {"notes": ["The line at 981 cm⁻¹ is 87% as strong as the strongest, so a small error could make them change places.", "In the vibration at 609 cm⁻¹, with the largest move of an atom taken as 0.1 Å, the first-order changes of length include 0.00 to +0.08 Å for Si–O (1.59 to 1.69 Å long, and changing most at 1.68) and −0.08 to 0.00 Å for Sr–O (2.44 to 2.77 Å long, and changing most at 2.64).", "For the three strongest lines, the sites with at least 15% of the kinetic energy are: O4 (25%) and Si2 (24%) in the Ag line at 609 cm⁻¹; O4 (23%), Si1 (23%) and O6 (16%) in the Ag line at 981 cm⁻¹; O4 (27%) and Si2 (25%) in the Ag line at 992 cm⁻¹. An element's sites are numbered in the structure's order.", "A separate calculation of its harmonic spectrum, by frozen waves, found no imaginary mode at its own wavevectors.", "The remaining notes are on the crystal's structure and ground state.", "The crystal lies 26 meV per atom above another structure of this formula, a measured one (COD 2006166) in space group C2/c."]}, "run_times": {"this_property": ["r²SCAN DFPT Γ-point phonons, permittivity and Born charges with their ground state (40 atoms, 18 k-points, further k-points of its own for the field's response): 2.2 min on 16 vCPUs (AMD EPYC).", "r²SCAN DFPT Raman tensors and χ⁽²⁾ with their ground state (40 atoms, 18 k-points, 24-point k-mesh for the density and further k-points of its own for the field's response): 1.8 min on 16 vCPUs (AMD EPYC).", "Together these used 63 vCPU-minutes."]}}